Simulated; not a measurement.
{"formula": "Ca5In2", "space_group": "Ibam", "property": "relaxed structure and formation energy", "method": {"name": "r²SCAN", "program": "dft", "known_error": "On alloys and other crystals with few anions or none in our tests, it missed measured formation enthalpies by 0.05 eV per atom and volumes by 1.5% on average. Its competing phases and elements may have used any of our builds. Put on one zero, their energies agreed within 0.13 meV per atom in nine of ten, but about one magnetic run in fifty ended in another state."}, "notes": ["A learned potential took the relaxation's first steps, and DFT finished it. No distortion of lower symmetry was looked for, except any that an order of spins or orbitals brings, so the crystal may be unstable against one.", "The hull is built from a list of measured and predicted phases of these elements, in the same method. Most of those were relaxed by a learned potential and then loosely by DFT, which in a few left the potential's cell as it was.", "The states at the Fermi level are averaged over about 0.1 eV.", "A label such as Ca1 counts that element's sites, in the structure's order.", "The formation energy is relative to fcc Ca and tetragonal In.", "Our list of phases has no other structure of this formula, so none was compared."], "structure": {"cell": {"a": 7.971, "b": 16.1, "c": 7.245}, "sites": [["Ca", "4a", 0, 0, 0.25], ["Ca", "8g", 0, 0.2336, 0.25], ["Ca", "8j", 0.1504, 0.4172, 0], ["In", "8j", 0.2461, 0.6232, 0]], "relaxed_in": "r²SCAN", "before_relaxation": {"source": "a calculated one from the Alexandria database", "space_group": "Ibam", "cell": {"a": 8.029, "b": 16.128, "c": 7.216}, "sites": [["Ca", "4a", 0, 0, 0.25], ["Ca", "8g", 0, 0.2331, 0.25], ["Ca", "8j", 0.1512, 0.4168, 0], ["In", "8j", 0.2442, 0.6232, 0]]}}, "values": {"formation_energy_eV_per_atom": -0.42, "energy_above_hull_meV_per_atom": 12, "cohesive_energy_eV_per_atom": 2.59, "band_gap_eV": 0.0, "states_at_fermi_level_per_eV_per_atom": 0.28, "unenhanced_sommerfeld_coefficient_mJ_per_K2_per_mol_of_atoms": 0.65, "density_g_per_cm3": 3.07, "volume_Å3_per_atom": 33.21, "magnetic_order": "none", "dimensions_of_bonding": 3, "is_polar": false, "nearest_neighbours_Å": {"Ca–In": 3.23}, "neighbours": {"Ca1": "4 In at 3.36 Å and 8 Ca (4 at 3.58, 2 at 3.62 and 2 at 3.76 Å) [distorted cuboctahedron]", "Ca2": "4 In (2 at 3.25 and 2 at 3.53 Å) and 9 Ca at 3.62 to 4.12 Å", "Ca3": "4 In (1 at 3.23, 1 at 3.40 and 2 at 3.76 Å) and 7 Ca (5 at 3.58 to 3.67 and 2 at 4.12 Å)", "In": "10 Ca at 3.23 to 3.76 Å"}, "lowest_mixture_of_other_formulas": [{"formula": "Ca8In3", "space_group": "P-1", "share_of_atoms": 0.786, "formation_energy_eV_per_atom": -0.423, "structure_is_from": "the Materials Project"}, {"formula": "Ca2In", "space_group": "Pnma", "share_of_atoms": 0.214, "formation_energy_eV_per_atom": -0.468, "structure_is_from": "the Materials Project"}], "energy_above_that_mixture_meV_per_atom": 12}, "notes_on_the_results": {"notes": ["The relaxed crystal is itself among the listed phases, one built by analogy.", "No moments survive from a start with parallel spins.", "It has no gap, as the valence and conduction bands overlap, by at least 0.24 eV."]}, "run_times": {"relaxation_and_ground_state": ["The learned potential PET-MAD, first guess at the structure, which DFT may not use (14 atoms): 15 s on 4 vCPUs (AMD EPYC).", "r²SCAN single point, 2 runs (14 atoms): 14 s (75 k-points, light settings) and 41 s (24 k-points, spin-polarised) on 4 vCPUs (AMD EPYC).", "r²SCAN single point, 2 runs (14 atoms): 11 s (200 k-points) and 14 s (75 k-points, spin-polarised, light settings) on 16 vCPUs (AMD EPYC).", "r²SCAN relaxation (14 atoms, 75 k-points, 4 steps): 15 s on 16 vCPUs (AMD EPYC).", "r²SCAN single point with band energies, 3 runs (14 atoms, 96 k-points): from 12 s (bands at 29 k-points) to 22 s (bands at 95 k-points) on 16 vCPUs (AMD EPYC), summing to 46 s.", "Together these used 28 vCPU-minutes."]}}